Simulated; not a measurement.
{"formula": "Sr0.167Ba1.833Ti6O13", "space_group": "C2/m", "property": "random alloy", "of": {"alloy": "(Sr1-xBax)2Ti6O13", "x": 0.917}, "method": {"name": "r²SCAN+U (U = 1.4 eV on Ti) on a special quasirandom cell of 126 atoms, at 0 K and without the entropy of mixing; the gap is HSE06's without spin–orbit coupling, from that cell's highest filled level to its lowest empty one", "program": "The DFT code, and icet 4.0 for the arrangement", "known_error": "We have no test on such magnets, and in our tests on 44 magnetic insulators of 3d metals HSE06 missed the measured gap by 0.7 eV on average."}, "notes": ["The gap is that of one small arrangement, whose outermost levels may lie on a few atoms, so it can differ in a larger cell.", "In our tests two codes' mixing energies differed by up to 1.3 meV per atom, which here would be 0.18 eV in the interaction parameter.", "HSE06 can hold up the moments of an open d shell, and open a false gap in a compound that is really a metal, or make a real gap far too wide.", "r²SCAN+U can choose the wrong magnetic order for an end member, or give one to a crystal that really has none.", "The cell holds a single Sr atom, so it shows an isolated impurity and no clusters.", "The formation energy is relative to bcc Ba, fcc Sr (ferromagnetic in r²SCAN, unlike the real metal; the moments lower that metal by about 8 meV per Sr atom), Ti's fitted energy and O₂'s fitted energy."], "caution": "Some of these results are doubtful; see the notes after them.", "structure": {"cell": {"a": 15.144, "b": 3.949, "c": 9.089, "beta": 98.4}, "sites": [[{"Sr": 0.083, "Ba": 0.917}, "4i", 0.4493, 0, 0.2243], ["Ti", "4i", 0.1207, 0, 0.099], ["Ti", "4i", 0.1685, 0, 0.4435], ["Ti", "4i", 0.2469, 0, 0.7784], ["O", "2a", 0, 0, 0], ["O", "4i", 0.0704, 0, 0.3009], ["O", "4i", 0.1295, 0, 0.62], ["O", "4i", 0.1693, 0, 0.9197], ["O", "4i", 0.2358, 0, 0.2463], ["O", "4i", 0.2996, 0, 0.57], ["O", "4i", 0.3754, 0, 0.8894]], "relaxed_in": "r²SCAN+U", "starting_structure": "one between the relaxed Sr2Ti6O13 and Ba2Ti6O13, both begun in the structure of Sr2Ti6O13, which is a measured one from the Crystallography Open Database"}, "values": {"band_gap_eV": 1.38, "mixing_energy_meV_per_atom": 0.2, "interaction_parameter_eV_per_shared_site": 0.033, "formation_energy_eV_per_atom": -3.344, "net_spin_moment_μB_per_atom": 0.0, "mean_sizes_of_spin_moments_in_atomic_spheres_μB": {"Ti": 0.16}, "density_g_per_cm3": 4.7, "volume_Å3_per_atom": 12.81, "volume_above_vegards_law_percent": 0.0}, "ground_state": {"method": "r²SCAN+U", "program": "dft", "energy_above_hull_meV_per_atom": 0}, "notes_on_the_results": {"notes": ["The cell's spins were started in the antiferromagnetic order that was found for Ba2Ti6O13. No other start was tried, so a lower state may exist, and a real alloy's spins may be disordered. The mixing energy is taken from each end member's own lowest state, which for Sr2Ti6O13 is antiferromagnetic.", "A U can give moments to a compound with one d electron that really has none, as it does the metal SrVO₃, and VO₂, whose ions really pair. An end member here has similarly small moments, so the alloy's values may share that doubt.", "The structure is the supercell's average, in Sr2Ti6O13's symmetry, and the atoms lie up to 0.08 Å from its sites. A learned potential took the relaxation's first steps, and DFT finished it."]}, "run_times": {"this_property": ["The learned potential PET-MAD, first guess at the structure, which DFT may not use, 2 runs (21 atoms): 12 to 14 s each on 4 vCPUs (AMD EPYC).", "r²SCAN+U single point, 4 runs (21 atoms, spin-polarised): from 26 s (36 k-points) to 48 s (48 k-points) on 4 vCPUs (Intel Xeon), summing to 2.4 min.", "r²SCAN+U single point, 17 runs: from 7 s (21 atoms, 120 k-points, light settings) to 47 s (42 atoms, 80 k-points, spin-polarised) on 16 vCPUs (AMD EPYC), summing to 7.4 min.", "r²SCAN+U search for the lowest filling of the orbitals, 3 runs (21 atoms, 10 k-points, spin-polarised, light settings): 31 s to 2.4 min each on 4 vCPUs (AMD EPYC), summing to 5.1 min.", "r²SCAN+U relaxation, 3 runs (spin-polarised): from 19 s (21 atoms, 60 k-points, 6 steps) to 1.7 min (42 atoms, 48 k-points, 7 steps) on 16 vCPUs (AMD EPYC), summing to 2.8 min.", "r²SCAN+U single point, 2 runs (21 atoms, 120 k-points, spin-polarised, light settings): 21 to 99 s each on 16 vCPUs (AMD EPYC).", "r²SCAN+U single point with band energies, 2 runs (42 atoms, 80 k-points, spin-polarised): 97 s (bands at 52 k-points) and 2.6 min (bands at 153 k-points) on 16 vCPUs (AMD EPYC).", "r²SCAN+U single point, 2 runs (21 atoms, 36 k-points, spin-polarised): 21 to 23 s each on 4 vCPUs (AMD EPYC).", "r²SCAN+U single point, 22 runs: from 8 s (21 atoms, 108 k-points, light settings) to 6.6 min (126 atoms, 3×3×3 k-mesh, spin-polarised) on 16 vCPUs (AMD EPYC), summing to 18 min.", "r²SCAN+U relaxation, 4 runs: from 25 s (21 atoms, 144 k-points, 10 steps) to 11 min (126 atoms, 18 k-points, spin-polarised, 7 steps) on 16 vCPUs (AMD EPYC), summing to 14 min.", "r²SCAN+U single point with band energies, 5 runs (spin-polarised): from 46 s (42 atoms, 72 k-points, bands at 15 k-points) to 22 min (126 atoms, 3×3×3 k-mesh, bands at 78 k-points) on 16 vCPUs (AMD EPYC), summing to 44 min.", "The learned potential PET-OMat, relaxations of the shaken end members, with the choice of their supercell (126 atoms): 56 s on 4 vCPUs (AMD EPYC).", "icet and the learned potential PET-OMat, search for a special quasirandom structure, and its relaxation to start DFT from (126 atoms): 48 s on 4 vCPUs (AMD EPYC).", "HSE06 single point with band energies (126 atoms, 4 k-points, bands at 3 k-points, spin-polarised): 8.1 min on 32 vCPUs (AMD EPYC).", "Together these used 30 vCPU-hours.", "Its runs, timed or not, include those on its pure end members."]}}